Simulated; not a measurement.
{"formula": "LaFeIrGe2", "space_group": "I-4m2", "property": "relaxed structure and formation energy", "method": {"name": "r²SCAN", "program": "dft", "known_error": "On magnetic metals in our tests, it missed measured formation enthalpies by 0.08 eV per atom and volumes by 2% on average. Its competing phases and elements may have used any of our builds. Put on one zero, their energies agreed within 0.13 meV per atom in nine of ten, but about one magnetic run in fifty ended in another state."}, "notes": ["A learned potential took the relaxation's first steps, and DFT finished it. No distortion of lower symmetry was looked for, except any that an order of spins or orbitals brings, so the crystal may be unstable against one.", "The values with spin–orbit coupling rest on a further run, with no atom moved and the spins started along c. All the others leave it out.", "The hull is built from a list of measured and predicted phases of these elements, in the same method. Most of those were relaxed by a learned potential and then loosely by DFT, which in a few left the potential's cell as it was.", "In our tests the cohesive energies of 22 transition metals missed by 0.4 eV per atom on average, and a compound carries its elements' errors in proportion.", "The states at the Fermi level are averaged over about 0.1 eV.", "Our list of phases has no other structure of this formula, so none was compared.", "r²SCAN puts the magnetic metals Cr, Fe and Co too low in energy beside many of their compounds, so one that has been made can seem unstable, most of all where that element is among its competing phases. In our tests, the formation energies of CoSb, Co₂P, Zr₂Co, HfCo₂, FeGe, FeSi and Cr₃Si lay about 0.1 to 0.2 eV per atom above measured ones, but those of Pt's alloys with Cr or Fe (CrPt₃, FePt, FePt₃ and Fe₃Pt) lay about as far below.", "r²SCAN can give a metal moments that are too large, or that the real one lacks, and can choose the wrong order."], "caution": "Some of these results are doubtful; see the notes after them.", "values": {"formation_energy_eV_per_atom": -0.639, "energy_above_hull_meV_per_atom": 77, "cohesive_energy_eV_per_atom": 5.33, "band_gap_eV": 0.0, "states_at_fermi_level_per_eV_per_atom": 0.43, "unenhanced_sommerfeld_coefficient_mJ_per_K2_per_mol_of_atoms": 1.02, "density_g_per_cm3": 9.49, "volume_Å3_per_atom": 18.62, "magnetic_order": "antiferromagnetic", "kind_of_order_is_decided_in_this_method": true, "net_moment_μB_per_formula_unit": 0.0, "formation_energy_with_spin_orbit_eV_per_atom": -0.636, "band_gap_with_spin_orbit_eV": 0.0, "states_at_fermi_level_with_spin_orbit_per_eV_per_atom": 0.46, "dimensions_of_bonding": 3, "is_polar": false, "nearest_neighbours_Å": {"Fe–Ge": 2.47, "Ir–Ge": 2.47, "La–Ge": 3.25}, "neighbours": {"La": "8 Ge at 3.25 Å, 4 Fe at 3.39 Å and 4 Ir at 3.39 Å", "Fe": "4 Ge at 2.47 Å, 4 Ir at 2.96 Å and 4 La at 3.39 Å", "Ir": "4 Ge at 2.47 Å, 4 Fe at 2.96 Å and 4 La at 3.39 Å", "Ge": "2 Fe at 2.47 Å, 2 Ir at 2.47 Å, 1 Ge at 2.70 Å and 4 La at 3.25 Å"}, "lowest_mixture_of_other_formulas": [{"formula": "LaIrGe2", "space_group": "Cmcm", "share_of_atoms": 0.8, "formation_energy_eV_per_atom": -0.896, "structure_is_by_analogy": true}, {"formula": "Fe", "share_of_atoms": 0.2}], "energy_above_that_mixture_meV_per_atom": 77}, "structure": {"cell": {"a": 4.18, "c": 10.657}, "sites": [["La", "2a", 0, 0, 0], ["Fe", "2c", 0, 0.5, 0.25], ["Ir", "2d", 0, 0.5, 0.75], ["Ge", "4e", 0, 0, 0.3735]], "relaxed_in": "r²SCAN", "before_relaxation": {"source": "a guess, made by putting other elements into a structure that a learned potential had relaxed, and scaling its cell", "space_group": "I-4m2", "cell": {"a": 4.184, "c": 10.399}, "sites": [["La", "2a", 0, 0, 0], ["Fe", "2c", 0, 0.5, 0.25], ["Ir", "2d", 0, 0.5, 0.75], ["Ge", "4e", 0, 0, 0.3671]]}}, "notes_on_the_results": {"notes": ["The formation energy is relative to double hcp La, ferromagnetic bcc Fe, fcc Ir and diamond Ge.", "In its magnetic order, a distortion strains the crystal by up to 0.7%, which is averaged out in the structure that is given."]}, "run_times": {"relaxation_and_ground_state": ["The learned potential PET-OMat, first guess at the structure, which DFT may not use (5 atoms): 7 s on 4 vCPUs (AMD EPYC).", "r²SCAN single point, 8 runs: from 9 s (5 atoms, 512 k-points, light settings) to 40 s (5 atoms, 972 k-points, spin-polarised) on 4 vCPUs (AMD EPYC), summing to 3.4 min.", "r²SCAN single point, 2 runs (10 atoms, spin-polarised): 21 s (560 k-points) and 28 s (288 k-points, light settings) on 16 vCPUs (AMD EPYC).", "r²SCAN relaxation (5 atoms, 400 k-points, spin-polarised, 5 steps): 27 s on 4 vCPUs (AMD EPYC).", "r²SCAN relaxation, 2 runs (10 atoms, spin-polarised): 33 s (200 k-points, 10 steps) and 46 s (240 k-points, 9 steps) on 16 vCPUs (AMD EPYC).", "r²SCAN single point with band energies (10 atoms, 560 k-points, bands at 207 k-points, spin-polarised): 42 s on 16 vCPUs (AMD EPYC).", "r²SCAN single point with density of states (10 atoms, 90 k-points, 720-point k-mesh for the density of states, spin-polarised): 23 s on 16 vCPUs (AMD EPYC).", "r²SCAN+SOC single point with density of states (10 atoms, 90 k-points, 720-point k-mesh for the density of states): 42 s on 16 vCPUs (AMD EPYC).", "Together these used 78 vCPU-minutes."]}}